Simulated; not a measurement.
{"formula": "HoVO4", "space_group": "I4_1/amd", "property": "the elastic constants, and the bulk, shear and Young's moduli, in a hybrid", "method": {"name": "small strains in a hybrid, starting from the crystal as relaxed in r²SCANh", "program": "dft", "run_in": "r²SCANh", "as_run": ["The DFT code strained the relaxed crystal in r²SCANh. Its stresses are corrected for a coarse k-mesh by runs of r²SCAN."], "in_general": "The crystal is strained slightly along each independent direction, in the hybrid that relaxed it and its own magnetic order. Each cell's atoms are relaxed on a coarse k-mesh, and r²SCAN's change of stress on a fine one corrects for that, except in a magnetic or correlated insulator, or where a strain nearly closes r²SCAN's gap. The moduli are Hill's means at 0 K. The DFT code relaxes the crystal and each strained cell's atoms, and gives the stresses. Our own scripts combine them and fit the constants.", "caveats": ["Our PAW files hold the 4f electrons of Ho in the core, as those of a trivalent ion, so its 4f moments and levels are left out unless a method treats that shell by name."]}, "notes": ["The DFT code strained the relaxed crystal in r²SCANh. Its stresses are corrected for a coarse k-mesh by runs of r²SCAN."], "caution": "Some of these results are doubtful; see the notes after them.", "structure": {"origin_choice": 2, "cell": {"a": 7.072, "c": 6.236}, "sites": [["Ho", "4a", 0, 0.75, 0.125], ["V", "4b", 0, 0.25, 0.375], ["O", "16h", 0, 0.0656, 0.2006]], "relaxed_in": "r²SCANh", "starting_structure": "a measured one from the Crystallography Open Database"}, "values": {"bulk_modulus_in_GPa": 151, "shear_modulus_in_GPa": 58, "Young's_modulus_in_GPa": 153}, "notes_on_the_results": {"notes": ["Elastic constants in GPa (atoms relaxed under strains of about 1%, x along a and y in the plane of a and b): C₁₁ = 275, C₁₂ = 53.3, C₁₃ = 93.9, C₃₃ = 344, C₄₄ = 52.4, C₆₆ = 19.9.", "A polycrystal, by Hill's mean: bulk modulus 151 GPa, shear modulus 57.6 GPa, Young's modulus 153 GPa, Poisson's ratio 0.33. The crystal is so anisotropic that the mean is only a rough guide, since Reuss's and Voigt's bounds put the shear modulus between 46.7 and 68.5 GPa.", "Held at r²SCANh's lattice and not its own, and with its atoms relaxed, r²SCAN gives a bulk modulus of 153 GPa and a shear modulus of 56.5 GPa."]}, "run_times": {"this_calculation": ["r²SCAN relaxation in a fixed cell for the elastic constants, 3 runs (12 atoms, 5×5×5 k-mesh, 4 steps): 12 to 15 s each on 4 vCPUs (AMD EPYC), summing to 40 s.", "r²SCAN relaxation in a fixed cell for the elastic constants, 2 runs (12 atoms, 5×5×5 k-mesh, 5 steps): 9 to 11 s each on 16 vCPUs (AMD EPYC).", "r²SCANh relaxation in a fixed cell for the elastic constants, 4 runs (12 atoms, 3×3×3 k-mesh): from 35 s (2 steps) to 60 s (3 steps) on 16 vCPUs (AMD EPYC), summing to 3.3 min.", "r²SCAN single point for the elastic constants, 8 runs (12 atoms): from 5 s (3×3×3 k-mesh) to 9 s (5×5×5 k-mesh) on 4 vCPUs (AMD EPYC), summing to 57 s.", "Together these used 64 vCPU-minutes."]}}